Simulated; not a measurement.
{"formula": "MgV2O2F6", "space_group": "P1", "property": "effective masses", "method": {"name": "r²SCAN+U without spin–orbit coupling or phonons, as the bare bands' conductivity masses, averaged over each edge's carriers at 300 K", "program": "The DFT code and BoltzTraP2 26.3.1"}, "notes": ["A carrier's mass is the harmonic mean over directions.", "The distance to the next band is the least at one k-point, among the states within 0.1 eV of the edge.", "A density-of-states mass is that of one band with both spins which would hold as many carriers.", "The moments are held in their order, which a real crystal may have lost at 300 K. Another order, even of nearly the same energy, can halve or double a heavy mass.", "Values are capped at 50 mₑ. A heavier mass is only rough, and the interpolation's noise can make it far too light.", "These masses can depend strongly on the U, and with the same U two codes differed by a quarter in one of our tests. Real carriers in such a crystal may hop as small polarons, which are left out.", "Coordinates of k are in the reciprocal axes of the conventional cell.", "The remaining notes are on the crystal's structure and ground state.", "In our tests on five chlorides and bromides, the gap in r²SCAN with a U was up to 1.5 eV too narrow. We have tested no fluoride, whose gap may be several eV too narrow.", "r²SCAN+U can choose the wrong magnetic order, or give one to a crystal that really has none.", "A U can give moments to a compound with one d electron that really has none, as it does the metal SrVO₃, and VO₂, whose ions really pair."], "caution": "Some of these results are doubtful; see the notes after them.", "structure": {"cell": {"a": 5.279, "b": 5.279, "c": 5.955, "alpha": 90.31, "beta": 64.75, "gamma": 88.13}, "sites": [["Mg", "1a", 0, 0, 0], ["V", "1a", 0.4322, 0.2797, 0.5536], ["V", "1a", 0.9186, 0.7265, 0.5587], ["O", "1a", 0.2083, 0.4686, 0.5047], ["O", "1a", 0.6855, 0.539, 0.5432], ["F", "1a", 0.1111, 0.8315, 0.2264], ["F", "1a", 0.218, 0.9677, 0.6163], ["F", "1a", 0.2441, 0.2865, 0.9076], ["F", "1a", 0.6629, 0.1695, 0.2228], ["F", "1a", 0.7104, 0.0454, 0.6263], ["F", "1a", 0.826, 0.7271, 0.9045]], "relaxed_in": "r²SCAN+U (U = 1 eV on V)", "starting_structure": "a calculated one from the Materials Project"}, "values": {"electron_mass_mₑ": 1.9, "electron_masses_by_direction_mₑ": {"along a": 0.7, "along b": 5.2, "normal to the ab plane": "over 50"}, "electron_density_of_states_mass_mₑ": 4.9, "effective_density_of_conduction_states_at_300_K_per_cm3": 2.7e+20, "conduction_bottom_at": "near k = (0, −0.21, 0.06)", "distance_to_the_next_conduction_band_of_its_spin_eV": 0.87, "distance_to_the_conduction_bottom_of_the_other_spin_eV": 0.86, "hole_mass_mₑ": 26, "hole_masses_by_direction_mₑ": {"along [1−10]": 9.0, "at 16° from the normal to the ab plane": "over 50", "at 16° from [110]": "over 50"}, "hole_density_of_states_mass_mₑ": 18, "effective_density_of_valence_states_at_300_K_per_cm3": 2e+21, "valence_top_at": "zone-boundary point k = (0, 0.5, 0)", "distance_to_the_next_valence_band_of_its_spin_eV": 0.08, "distance_to_the_valence_top_of_the_other_spin_eV": 2.13}, "ground_state": {"method": "r²SCAN+U", "program": "dft", "energy_above_hull_meV_per_atom": 63, "magnetic_order": "ferromagnetic", "kind_of_order_is_decided_in_this_method": false}, "notes_on_the_results": {"notes": ["Electrons, whose edge lies at a point near k = (0, −0.21, 0.06): 0.70 mₑ along a, 5.17 along b and 2400 normal to the ab plane, with a harmonic mean of 1.85. Their density-of-states mass, that of one band with both spins which would hold as many carriers as all their valleys do, is 4.87 mₑ. At the edge's own wavevector, the next band of its spin lies 1.06 eV higher. Among the states within 0.1 eV of the edge, that vertical distance falls to about 0.87 eV. The other spin's edge lies about 0.86 eV higher.", "Holes, whose edge lies at the zone-boundary point k = (0, 0.5, 0): 9.04 mₑ along [1−10], 260 at 16° from the normal to the ab plane and 480 at 16° from [110], with a harmonic mean of 25.7. Their density-of-states mass, that of one band with both spins which would hold as many carriers as all their valleys do, is 18.2 mₑ. At the edge's own wavevector, the next band of its spin lies 0.20 eV lower. Among the states within 0.1 eV of the edge, that vertical distance falls to about 0.08 eV. The other spin's edge lies about 2.13 eV lower.", "The gap of these bands, 1.20 eV, is well under HSE06's, 2.84, but HSE06 can overstate the gaps of such compounds, so either may be the nearer.", "The remaining notes are on the crystal's structure and ground state.", "The magnetic order is undecided, since the lowest states are too close to rank with confidence."], "on_the_method": {"known_error": "We have no test on magnets or on bands as narrow as its holes', whose masses depend strongly on the functional and the U, and whose real carriers often hop as small polarons."}}, "run_times": {"this_property": ["r²SCAN+U single point with band energies, 6 runs (11 atoms, 384 k-points, spin-polarised): from 27 s (bands at 1 k-point) to 61 s (bands at 320 k-points) on 16 vCPUs (AMD EPYC), summing to 4.6 min.", "BoltzTraP2, band interpolation and Boltzmann transport (11 atoms, 3 bands, 707 irreducible k-points): 12 s on 4 vCPUs (AMD EPYC).", "Together these used 74 vCPU-minutes."]}}